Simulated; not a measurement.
{"formula": "C8H14N4OS", "space_group": "P-1", "property": "relaxed structure and formation energy", "method": {"name": "r²SCAN+rVV10", "program": "dft", "known_error": "On molecular and organic crystals with hydrogen in our tests, none with a Hubbard U, it put 14 formation energies 0.1 eV per atom below their measured enthalpies, and made volumes 5% too small, on average. Its competing phases and elements may have used any of our builds. Put on one zero, their energies agreed within 0.13 meV per atom in nine of ten, but about one magnetic run in fifty ended in another state."}, "notes": ["DFT took every step of the relaxation. No distortion of lower symmetry was looked for, except any that an order of spins or orbitals brings, so the crystal may be unstable against one.", "The hull is built from a list of measured and predicted phases of these elements, in the same method. Most of those were relaxed by a learned potential and then loosely by DFT, which in a few left the potential's cell as it was.", "The formation energy leaves out zero-point energy, which matters with so much hydrogen, and in our tests those of compounds rich in N–H bonds lay 0.06 to 0.19 eV per atom below their measured enthalpies.", "The cohesive energy is relative to free atoms, and not to free molecules.", "An organic compound can lie far above the hull and still keep, since its bonds change only over high barriers.", "The groups are judged by their atoms' distances, and leave out bonds to metals.", "A label such as C1 counts that element's sites, in the structure's order.", "The formation energy is relative to graphite, H₂ molecules, O₂ molecules, N₂ molecules and orthorhombic S₈.", "Our list of phases has no other structure of this formula, so none was compared.", "In a crystal of molecules, the gap in r²SCAN+rVV10 was typically 35 to 45% narrower than by G₀W₀ in our tests."], "structure": {"cell": {"a": 6.327, "b": 8.989, "c": 9.772, "alpha": 77.07, "beta": 77.61, "gamma": 69.31}, "sites": [["C", "2i", 0.0284, 0.1803, 0.4347], ["C", "2i", 0.0694, 0.7215, 0.3124], ["C", "2i", 0.1146, 0.6786, 0.1647], ["C", "2i", 0.1106, 0.2866, 0.8887], ["C", "2i", 0.2515, 0.4992, 0.1655], ["C", "2i", 0.2616, 0.6914, 0.3865], ["C", "2i", 0.2519, 0.7806, 0.0629], ["C", "2i", 0.385, 0.06, 0.2358], ["H", "2i", 0.0724, 0.3185, 0.9948], ["H", "2i", 0.1658, 0.4236, 0.2441], ["H", "2i", 0.1558, 0.909, 0.0574], ["H", "2i", 0.2107, 0.159, 0.8948], ["H", "2i", 0.2629, 0.4691, 0.0612], ["H", "2i", 0.2151, 0.3549, 0.8185], ["H", "2i", 0.2825, 0.7507, 0.9564], ["H", "2i", 0.4618, 0.8055, 0.5428], ["H", "2i", 0.4243, 0.4712, 0.187], ["H", "2i", 0.4164, 0.7573, 0.0958], ["H", "2i", 0.4271, 0.0376, 0.1265], ["H", "2i", 0.4468, 0.156, 0.2438], ["H", "2i", 0.4653, 0.9502, 0.3051], ["H", "2i", 0.4575, 0.6203, 0.6081], ["O", "2i", 0.4634, 0.6201, 0.3489], ["N", "2i", 0.141, 0.2131, 0.6313], ["N", "2i", 0.1958, 0.7537, 0.5131], ["N", "2i", 0.1951, 0.1646, 0.5024], ["N", "2i", 0.3589, 0.7388, 0.5967], ["S", "2i", 0.0774, 0.1217, 0.2698]], "relaxed_in": "r²SCAN+rVV10", "before_relaxation": {"source": "a measured one from the Crystallography Open Database", "space_group": "P-1", "cell": {"a": 6.45, "b": 9.401, "c": 9.965, "alpha": 76.67, "beta": 76.91, "gamma": 70.19}, "sites": [["C", "2i", 0.0354, 0.1817, 0.4362], ["C", "2i", 0.0508, 0.7244, 0.3173], ["C", "2i", 0.0914, 0.6795, 0.1736], ["C", "2i", 0.1288, 0.2705, 0.8825], ["C", "2i", 0.1963, 0.506, 0.1829], ["C", "2i", 0.2417, 0.6918, 0.3883], ["C", "2i", 0.2456, 0.7612, 0.0707], ["C", "2i", 0.3812, 0.0618, 0.2403], ["H", "2i", 0.1001, 0.2925, 0.9756], ["H", "2i", 0.1011, 0.4547, 0.25], ["H", "2i", 0.1822, 0.8699, 0.0679], ["H", "2i", 0.1981, 0.1624, 0.8841], ["H", "2i", 0.2138, 0.4785, 0.0931], ["H", "2i", 0.2264, 0.3253, 0.8232], ["H", "2i", 0.2628, 0.7375, 0.9794], ["H", "2i", 0.3068, 0.7653, 0.6707], ["H", "2i", 0.3397, 0.4757, 0.2114], ["H", "2i", 0.3888, 0.7275, 0.1001], ["H", "2i", 0.4314, 0.029, 0.151], ["H", "2i", 0.4344, 0.1458, 0.2396], ["H", "2i", 0.438, 0.9782, 0.3116], ["H", "2i", 0.4839, 0.6919, 0.5612], ["O", "2i", 0.4348, 0.6221, 0.35], ["N", "2i", 0.1506, 0.2099, 0.6281], ["N", "2i", 0.1814, 0.7512, 0.5116], ["N", "2i", 0.2001, 0.1628, 0.4997], ["N", "2i", 0.3453, 0.7339, 0.5915], ["S", "2i", 0.081, 0.1225, 0.2755]]}}, "values": {"formation_energy_eV_per_atom": -0.107, "energy_above_hull_meV_per_atom": 236, "cohesive_energy_eV_per_atom": 4.37, "band_gap_eV": 3.12, "gap_is_direct": false, "least_direct_gap_eV": 3.13, "density_g_per_cm3": 1.42, "volume_Å3_per_atom": 8.95, "magnetic_order": "none", "covalent_groups_of_non_metals_per_formula_unit": {"C8H14N4OS": 1}, "dimensions_of_bonding": 0, "is_polar": false, "nearest_neighbours_Å": {"H–N": 1.02, "C–H": 1.09, "C–O": 1.23, "C–N": 1.3, "C–C": 1.46, "C–S": 1.74}, "neighbours": {"C1": "2 N at 1.31 and 1.36 Å (123° apart) and 1 S at 1.74 Å", "C2": "1 N at 1.30 Å and 2 C at 1.46 and 1.52 Å", "C3": "4 C (1 at 1.52, 1 at 1.53 and 2 at 1.54 Å)", "C4, C5 and C7": "3 H at 1.09 Å and 1 C at 1.53 to 1.54 Å", "C6": "1 O at 1.23 Å, 1 N at 1.39 Å and 1 C at 1.46 Å", "C8": "3 H at 1.09 Å and 1 S at 1.80 Å", "H1, H2, H3, H4, H5, H6, H7, H9, H10, H11, H12 and H13": "1 C at 1.09 Å", "H8": "1 N at 1.02 Å, facing 1 N at 2.22 Å (N–H···N 148°)", "H14": "1 N at 1.02 Å, facing 1 O at 2.00 Å (N–H···O 159°)", "O": "1 C at 1.23 Å", "N1 and N3": "1 C at 1.30 to 1.31 Å and 1 N at 1.36 Å (C–N–N 119 to 122°)", "N2": "2 C at 1.36 and 1.39 Å and 1 N at 1.40 Å", "N4": "2 H at 1.02 Å (108° apart) and 1 N at 1.40 Å", "S": "2 C at 1.74 and 1.80 Å (100° apart)"}, "lowest_mixture_of_other_formulas": [{"formula": "(NH4)2S", "space_group": "Fm-3m", "share_of_atoms": 0.393, "formation_energy_eV_per_atom": -0.377, "structure_is_from": "OQMD"}, {"formula": "C", "share_of_atoms": 0.268}, {"formula": "NH4CH2O2N", "space_group": "Ibam", "share_of_atoms": 0.196, "formation_energy_eV_per_atom": -0.731, "structure_is_from": "the Materials Project"}, {"formula": "NH3", "space_group": "P2_13", "share_of_atoms": 0.143, "formation_energy_eV_per_atom": -0.365, "structure_is_from": "the Materials Project"}], "energy_above_that_mixture_meV_per_atom": 236}, "measured": ["The calculation began from the structure of COD 7216061 (Chopra et al., CrystEngComm, 2005, doi:10.1039/b504347f)."], "notes_on_the_results": {"notes": ["Its volume ends 8% smaller than in the measured structure from which it began. The calculation leaves out thermal and zero-point expansion.", "The strongest bonds, judged by their lengths, form separate C₈H₁₄ON₄S groups, and the shortest contact between those is H–O at 2.00 Å. Between atoms other than H it is O–N at 2.98 Å.", "No moments survive from a start with parallel spins.", "The band gap is indirect, from the zone-boundary point k = (0.5, 0, 0.5) to the zone-boundary point k = (0.5, 0.5, 0). The least direct gap lies at the zone-boundary point k = (0.5, 0.5, 0). Here k is in the reciprocal axes of the conventional cell."]}, "run_times": {"relaxation_and_ground_state": ["The learned potential PET-MAD, first guess at the structure, which DFT may not use (56 atoms): 54 s on 4 vCPUs (AMD EPYC).", "r²SCAN+rVV10 single point, 2 runs (56 atoms, 24 k-points, spin-polarised): 15 to 18 s each on 16 vCPUs (AMD EPYC).", "r²SCAN+rVV10 relaxation, 6 runs (56 atoms): from 12 s (24 k-points, 2 steps) to 38 s (24 k-points, 15 steps) on 16 vCPUs (AMD EPYC), summing to 2.4 min.", "r²SCAN+rVV10 single point with band energies, 3 runs (56 atoms, 24 k-points): from 9 s (bands at 15 k-points) to 20 s (bands at 85 k-points) on 16 vCPUs (AMD EPYC), summing to 42 s.", "Together these used 62 vCPU-minutes."]}}